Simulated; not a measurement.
{"formula": "HfZr4Ru5", "space_group": "P4/mmm", "property": "Mössbauer parameters", "of": {"nucleus": "99Ru"}, "method": {"name": "r²SCAN", "program": "dft", "known_error": "In our tests its isomer shifts missed 11 measured ones by 0.06 mm/s on average, of a range of 1.9."}, "notes": ["The parameters are for atoms at rest. Velocities are for the γ ray of 89.4 keV. The coupling is eQVzz, for the excited level's tabulated quadrupole moment Q of +231 mb (Stone, IAEA, INDC(NDS)-0833, 2021). A site's number counts its element's sites in the structure's order.", "The isomer shift is against Ru metal, from the density at the nucleus by a straight line that is fitted to the measured shifts of 11 sites. Four of those are complex ions, which we calculated in salts of our own choice. We haven't compared this nucleus's calculated couplings with measured ones.", "Spin–orbit coupling is left out, which can move the gradients at and beside Hf. In our tests it moved some heavy elements' by next to nothing, and Bi's in Bi₂Se₃ by over half."], "structure": {"cell": {"a": 3.252, "c": 16.275}, "sites": [["Hf", "1a", 0, 0, 0], ["Zr", "2g", 0, 0, 0.1994], ["Zr", "2g", 0, 0, 0.3998], ["Ru", "1d", 0.5, 0.5, 0.5], ["Ru", "2h", 0.5, 0.5, 0.0985], ["Ru", "2h", 0.5, 0.5, 0.2993]], "relaxed_in": "r²SCAN", "starting_structure": "a calculated one from the Open Quantum Materials Database"}, "values": {"sites": {"Ru1": {"isomer_shift_mm_per_s": -0.04, "quadrupole_coupling_mm_per_s": 0.03, "Vzz_1e21_V_per_m2": 0.4, "asymmetry": 0, "Vzz_axis": "along c"}, "Ru2": {"isomer_shift_mm_per_s": -0.08, "quadrupole_coupling_mm_per_s": -0.01, "Vzz_1e21_V_per_m2": -0.163, "asymmetry": 0, "Vzz_axis": "along c"}, "Ru3": {"isomer_shift_mm_per_s": -0.04, "quadrupole_coupling_mm_per_s": 0.03, "Vzz_1e21_V_per_m2": 0.33, "asymmetry": 0, "Vzz_axis": "along c"}}, "mean_isomer_shift_mm_per_s": -0.06}, "ground_state": {"method": "r²SCAN", "program": "dft", "energy_above_hull_meV_per_atom": 1, "magnetic_order": "none"}, "notes_on_the_results": {"notes": ["By Löwdin's projections, Ru1's d orbitals hold 7.43 electrons, and dxy + dx²−y² − (dxz + dyz)/2 − dz² is 0.00, with z along the axis of Vzz; Ru2's d orbitals hold 7.43 electrons, and dxy + dx²−y² − (dxz + dyz)/2 − dz² is −0.01, with z along the axis of Vzz; Ru3's d orbitals hold 7.43 electrons, and dxy + dx²−y² − (dxz + dyz)/2 − dz² is 0.00, with z along the axis of Vzz. These counts move charge from anions to cations, so they compare only between sites with like neighbours, and to about 0.03 electron. A positive imbalance makes Vzz more positive, but uneven p orbitals, which aren't counted, often outweigh it."]}, "run_times": {"this_property": ["r²SCAN single point with electric field gradients, 2 runs (10 atoms): 14 s (1,176 k-points) and 19 s (2,352 k-points) on 16 vCPUs (AMD EPYC).", "r²SCAN single point (10 atoms, 484 k-points): 29 s on 4 vCPUs (AMD EPYC).", "Together these used 11 vCPU-minutes."]}}